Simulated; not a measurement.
{"formula": "C12H14N2O5", "space_group": "P-1", "property": "orbital make-up of the electronic states", "method": {"name": "r²SCAN+rVV10, with Löwdin's projections of the states", "program": "our DFT code", "known_error": "In our tests on 61 crystals, our DFT code and VASP agreed within 0.05 eV on a centre and 1 point on a share nine times in ten, but another choice of orbitals often changes a share by 10 to 60% of itself, and typically moves a centre by 0.1 eV, or by 0.3 for an early metal's d and 0.7 for a metal's p."}, "notes": ["Our DFT code projects the states on free atoms' orbitals, made orthogonal by Löwdin's method, and our own script averages over energy, so counts and shares are approximate.", "A shell's centre is the mean energy of the middle 80% of its filled states, over all its element's atoms, and its marks are the means around their 10% and 90% points. Its count includes its share of the bonds, so a formally empty shell has one too.", "Energies are from the valence-band top, and states are counted down to −12 eV. A shell may have gaps between its marks, so its centre is a mean and needn't be a level. Weight in a distant band can pull a mark far out, and the centre too.", "The shares of the highest filled and the lowest empty state are means over any states that are degenerate with them. Those within 0.3 eV can differ, since a flatter band nearby can outweigh that state.", "The rest of the states lies in shells that aren't named, such as most elements' outer s, or in no orbital, as between the atoms.", "The remaining notes are on the crystal's structure and ground state.", "The gap in r²SCAN+rVV10 is typically 20 to 30% too narrow, by our tests."], "caution": "Some of these results are doubtful; see the notes after them.", "values": {"filled_shells": {"C 2p": {"electrons_per_atom": 2.6, "centre_eV": -5.22, "lower_mark_eV": -9.3, "upper_mark_eV": -1.4}, "H 1s": {"electrons_per_atom": 0.6, "centre_eV": -5.69, "lower_mark_eV": -9.3, "upper_mark_eV": -3.3}, "O 2p": {"electrons_per_atom": 4.8, "centre_eV": -3.36, "lower_mark_eV": -7.5, "upper_mark_eV": -0.8}, "N 2p": {"electrons_per_atom": 3.1, "centre_eV": -6.32, "lower_mark_eV": -10.7, "upper_mark_eV": -1.9}}, "shares_within_0.3_eV_of_the_valence_band_top_percent": {"C 2p": 63, "O 2p": 20, "N 2p": 15, "H 1s": 1, "the rest": 2}, "shares_within_0.3_eV_of_the_conduction_band_bottom_percent": {"C 2p": 75, "N 2p": 13, "H 1s": 6, "O 2p": 1, "the rest": 5}, "shares_of_the_highest_filled_state_percent": {"C 2p": 50, "O 2p": 26, "N 2p": 21, "H 1s": 1, "the rest": 2}, "shares_of_the_lowest_empty_state_percent": {"C 2p": 78, "N 2p": 10, "H 1s": 6, "O 2p": 1, "the rest": 5}}, "structure": {"cell": {"a": 8.005, "b": 8.739, "c": 9.494, "alpha": 88.34, "beta": 72.91, "gamma": 65.9}, "sites": [["C", "2i", 0.0038, 0.2299, 0.306], ["C", "2i", 0.0622, 0.3762, 0.2684], ["C", "2i", 0.1369, 0.1034, 0.5837], ["C", "2i", 0.2148, 0.0262, 0.4397], ["C", "2i", 0.2308, 0.02, 0.6836], ["C", "2i", 0.2732, 0.961, 0.0476], ["C", "2i", 0.2857, 0.9579, 0.1989], ["C", "2i", 0.3789, 0.8737, 0.3976], ["C", "2i", 0.3959, 0.8673, 0.6412], ["C", "2i", 0.434, 0.3203, 0.8374], ["C", "2i", 0.474, 0.7904, 0.4968], ["C", "2i", 0.498, 0.5405, 0.1675], ["H", "2i", -0.0129, 0.6279, 0.1238], ["H", "2i", 0.0122, 0.2231, 0.6177], ["H", "2i", 0.0569, 0.7882, 0.7776], ["H", "2i", 0.1092, 0.7366, 0.5876], ["H", "2i", 0.1418, 0.6465, 0.9901], ["H", "2i", 0.183, 0.8979, 0.0377], ["H", "2i", 0.1738, 0.078, 0.7967], ["H", "2i", 0.2084, 0.0905, 0.0215], ["H", "2i", 0.2826, 0.4768, 0.2272], ["H", "2i", 0.3123, 0.364, 0.7935], ["H", "2i", 0.4146, 0.8916, 0.9673], ["H", "2i", 0.3802, 0.3017, 0.9535], ["H", "2i", 0.3954, 0.3252, 0.5373], ["H", "2i", 0.4658, 0.8073, 0.7222], ["O", "2i", 0.003, 0.6899, 0.0374], ["O", "2i", 0.0709, 0.4807, 0.7111], ["O", "2i", 0.2411, 0.3386, 0.2176], ["O", "2i", 0.3179, 0.5819, 0.2386], ["O", "2i", 0.3868, 0.6, 0.8946], ["N", "2i", 0.1611, 0.0735, 0.3132], ["N", "2i", 0.4194, 0.8366, 0.2468]], "relaxed_in": "r²SCAN+rVV10", "starting_structure": "a measured one from the Crystallography Open Database"}, "ground_state": {"method": "r²SCAN+rVV10", "program": "our DFT code", "energy_above_hull_meV_per_atom": 157, "magnetic_order": "none"}, "notes_on_the_results": {"notes": ["What a shell has below the lowest energy that is counted, as in the 2s bands of N, O and F, is left out, so its count can be short. That limit may run through a band here, so the marks and centres of N 2p may depend on it."]}, "run_times": {"this_property": ["Our DFT code, r²SCAN+rVV10 single point with density of states (66 atoms, 48 k-points, 336-point k-mesh for the density of states): 4.0 min on 16 vCPUs (Intel Xeon)."]}}